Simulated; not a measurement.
{"formula": "CuInP2Se6", "space_group": "P-31c", "property": "phonon spectrum", "method": {"name": "harmonic phonons by finite displacements in r²SCAN+rVV10", "program": "Our DFT code for the forces and phonopy 4.13 for the interpolation, with our own scripts for the force constants and sums", "known_error": "In our tests of r²SCAN, 11 of 136 crystals with a measured structure had an imaginary mode, and in 7 crystals whose lowest mode was at 20i to 73i cm⁻¹, VASP's lay within 9 cm⁻¹ of it."}, "notes": ["The force constants are from frozen waves at 4 distinct wavevectors, on a superlattice that is at least 12 Å across.", "The LO–TO splitting is from Born charges and ε∞ found by perturbation theory in our DFT code with r²SCAN.", "The zone's boundary is listed only where a wave doubles the cell.", "The dispersion's lines are in the reciprocal axes of the conventional cell, and run from Γ up to the wave that doubles the primitive cell. A point with * is interpolated, which is least sure for the lowest branches, and can make a real mode imaginary. At ζ = 0 the longitudinal modes have their shift for that direction.", "A negative frequency is an imaginary one.", "The remaining notes are on the crystal's structure and ground state.", "A real form can lie above another if it is made at high pressure or temperature. DFT can also misrank two forms, as r²SCAN puts rutile above anatase, and hcp Co above bcc.", "r²SCAN+rVV10 puts Cu's and Ag's filled d levels too high, so such a compound's gap is typically 0.6 to 1.1 eV too narrow, and can close."], "caution": "Some of these results are doubtful; see the notes after them.", "values": {"has_imaginary_modes": true, "most_imaginary_frequency_cm-1": -25, "most_imaginary_at": "Γ", "highest_frequency_cm-1": 458, "optical_frequencies_at_gamma_cm-1": [-25, -22, 21, 21, 34, 34, 36, 36, 42, 46, 46, 52, 52, 76, 81, 98, 98, 100, 100, 110, 110, 111, 111, 116, 116, 118, 121, 127, 127, 128, 128, 150, 155, 160, 160, 162, 162, 167, 167, 171, 171, 188, 192, 216, 217, 301, 301, 425, 425, 425, 425, 437, 437, 437, 437, 455, 457], "frequencies_at_zone_boundary_cm-1": {"M": [-23, -22, 25, 25, 38, 38, 39, 42, 54, 55, 60, 61, 61, 67, 80, 80, 81, 83, 86, 88, 94, 100, 104, 104, 108, 108, 118, 119, 121, 121, 133, 136, 148, 148, 149, 150, 150, 151, 159, 160, 166, 170, 170, 173, 176, 178, 213, 213, 294, 296, 439, 440, 442, 443, 444, 444, 449, 450, 458, 458], "A": [-22, -22, 14, 14, 14, 14, 29, 29, 34, 34, 34, 34, 50, 50, 50, 50, 80, 80, 99, 99, 99, 99, 111, 111, 113, 113, 113, 113, 120, 120, 127, 127, 127, 127, 153, 153, 161, 161, 161, 161, 169, 169, 169, 169, 192, 192, 216, 216, 301, 301, 425, 425, 425, 425, 437, 437, 437, 437, 456, 456], "L": [-22, -22, 25, 25, 38, 38, 40, 40, 53, 53, 60, 60, 65, 65, 80, 80, 82, 82, 87, 87, 97, 97, 105, 105, 107, 107, 119, 119, 120, 120, 134, 134, 148, 148, 149, 149, 151, 151, 160, 160, 168, 168, 172, 172, 177, 177, 213, 213, 295, 295, 440, 440, 443, 443, 444, 444, 450, 450, 458, 458]}, "dispersion_cm-1": {"(ζ, 0, 0)": {"ζ = 0": [-25, -22, 0, 0, 0, 21, 21, 34, 36, 36, 41, 42, 46, 52, 52, 53, 76, 81, 98, 100, 100, 104, 110, 111, 111, 111, 116, 116, 118, 121, 127, 128, 128, 128, 151, 155, 160, 160, 162, 162, 167, 171, 171, 178, 188, 192, 216, 217, 301, 301, 425, 425, 425, 437, 437, 437, 437, 440, 455, 457], "ζ = 1/4*": [-24, -23, 19, 23, 26, 36, 37, 41, 47, 49, 52, 53, 56, 58, 66, 69, 76, 77, 93, 94, 96, 98, 108, 111, 112, 114, 118, 119, 120, 121, 127, 130, 134, 135, 149, 151, 156, 157, 159, 161, 167, 170, 171, 176, 184, 186, 215, 215, 297, 298, 433, 434, 436, 438, 441, 441, 443, 445, 456, 457], "ζ = 1/2": [-23, -22, 25, 25, 38, 38, 39, 42, 54, 55, 60, 61, 61, 67, 80, 80, 81, 83, 86, 88, 94, 100, 104, 104, 108, 108, 118, 119, 121, 121, 133, 136, 148, 148, 149, 150, 150, 151, 159, 160, 166, 170, 170, 173, 176, 178, 213, 213, 294, 296, 439, 440, 442, 443, 444, 444, 449, 450, 458, 458]}, "(ζ, ζ, 0)": {"ζ = 0": [-25, -22, 0, 0, 0, 21, 21, 34, 36, 36, 41, 42, 46, 52, 52, 53, 76, 81, 98, 100, 100, 104, 110, 111, 111, 111, 116, 116, 118, 121, 127, 128, 128, 128, 151, 155, 160, 160, 162, 162, 167, 171, 171, 178, 188, 192, 216, 217, 301, 301, 425, 425, 425, 437, 437, 437, 437, 440, 455, 457], "ζ = 1/3*": [-21, -21, 27, 27, 35, 35, 44, 49, 49, 49, 65, 65, 68, 70, 76, 76, 83, 83, 87, 90, 96, 96, 102, 102, 107, 107, 112, 114, 118, 118, 142, 142, 142, 146, 149, 149, 155, 155, 162, 163, 166, 166, 172, 174, 175, 175, 212, 212, 295, 295, 443, 444, 444, 445, 445, 445, 448, 449, 458, 458], "ζ = 1/2": [-23, -22, 25, 25, 38, 38, 39, 42, 54, 55, 60, 61, 61, 67, 80, 80, 81, 83, 86, 88, 94, 100, 104, 104, 108, 108, 118, 119, 121, 121, 133, 136, 148, 148, 149, 150, 150, 151, 159, 160, 166, 170, 170, 173, 176, 178, 213, 213, 294, 296, 439, 440, 442, 443, 444, 444, 449, 450, 458, 458]}, "(0, 0, ζ)": {"ζ = 0": [-23, -22, 0, 0, 0, 21, 21, 34, 34, 36, 36, 42, 46, 46, 52, 52, 79, 81, 98, 98, 100, 100, 110, 110, 111, 111, 116, 116, 118, 122, 127, 127, 128, 128, 151, 155, 160, 160, 162, 162, 167, 167, 171, 171, 191, 192, 216, 217, 301, 302, 425, 425, 425, 425, 437, 437, 437, 437, 455, 457], "ζ = 1/4*": [-23, -22, 8, 8, 16, 20, 20, 34, 34, 35, 35, 38, 47, 47, 51, 51, 79, 81, 98, 98, 99, 99, 111, 111, 111, 111, 115, 115, 119, 121, 127, 127, 127, 127, 151, 154, 160, 160, 162, 162, 168, 168, 171, 171, 192, 192, 216, 217, 301, 302, 425, 425, 425, 425, 437, 437, 437, 437, 455, 456], "ζ = 1/2": [-22, -22, 14, 14, 14, 14, 29, 29, 34, 34, 34, 34, 50, 50, 50, 50, 80, 80, 99, 99, 99, 99, 111, 111, 113, 113, 113, 113, 120, 120, 127, 127, 127, 127, 153, 153, 161, 161, 161, 161, 169, 169, 169, 169, 192, 192, 216, 216, 301, 301, 425, 425, 425, 425, 437, 437, 437, 437, 456, 456]}}, "density_of_states": {"bin_width_cm-1": 25, "percent_of_modes": [2, 10, 9, 12, 13, 9, 14, 4, 3, 0, 0, 3, 0, 0, 0, 0, 0, 13, 4], "percent_imaginary": 3.3}, "mean_frequency_cm-1": null, "zero_point_energy_meV_per_atom": null, "vibrational_entropy_J_per_K_mol_atoms": null, "isochoric_heat_capacity_J_per_K_mol_atoms": null}, "structure": {"cell": {"a": 6.369, "c": 13.322}, "sites": [["Cu", "2c", "1/3", "2/3", 0.25], ["In", "2a", 0, 0, 0.25], ["P", "4f", "1/3", "2/3", 0.6657], ["Se", "12i", 0.0064, 0.3474, 0.1225]], "relaxed_in": "r²SCAN+rVV10", "starting_structure": "a calculated one from the Materials Project"}, "ground_state": {"method": "r²SCAN+rVV10", "program": "our DFT code", "energy_above_hull_meV_per_atom": 13, "magnetic_order": "none"}, "notes_on_the_results": {"notes": ["There are imaginary modes at 4 of the 4 wavevectors that were calculated. The lowest calculated mode is 25i cm⁻¹ at Γ. It has 79% of its kinetic energy on Cu and 11% on Se, and moves the atoms mostly along c. Cu moves furthest. So the crystal would distort at 0 K, unless zero-point motion prevents it. Heat can make such a structure stable, which harmonic phonons can't show.", "The optical frequencies at Γ are without the shift of the longitudinal modes, which takes none above the highest.", "The sums over the modes don't count as values, since they need every mode to be real. With every imaginary mode, which is 3.3% of all, taken as a real one of the same size, the sums over the zone give a mean frequency of 169 cm⁻¹, a zero-point energy of 31.4 meV per atom, and at 298 K an entropy of 39.2 and a heat capacity of 23.0 J/(K·mol of atoms). The lowest gap in the spectrum runs from 192 to 212 cm⁻¹.", "The remaining notes are on the crystal's structure and ground state.", "The crystal lies 13 meV per atom above another structure of this formula, one from our own calculations in space group P31c."]}, "run_times": {"this_property": ["Our DFT code, r²SCAN+rVV10 single point, 49 runs: from 21 s (20 atoms, 192 k-points) to 2.6 min (40 atoms, 96 k-points) on 16 vCPUs (AMD EPYC), summing to 90 min.", "Our DFT code, r²SCAN DFPT permittivity and Born charges with their ground state (20 atoms, 108 k-points, 256-point k-mesh for the density and further k-points of its own for the field's response): 3.4 min on 16 vCPUs (AMD EPYC).", "phonopy, phonon spectrum and thermal properties from given force constants (20 atoms): 5 s on 4 vCPUs (AMD EPYC).", "phonopy, phonon density of states from given force constants (20 atoms): 3 s on 4 vCPUs (AMD EPYC).", "phonopy, phonon dispersion from given force constants (20 atoms): 2 s on 4 vCPUs (AMD EPYC).", "Together these used 25 vCPU-hours."]}}